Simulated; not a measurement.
{"series": "on bare Si(100), with buckled dimers (p(2×2)): MMe₃ dissociates at its bond to Me", "what_changes": "the central atom M", "about": "These values are gathered from the members' own records, and the series may have further members that aren't given here. A pair of members is compared in the methods that have both. The methods disagree on it if two put it in opposite orders, each by more than any stated margin, and it's otherwise too close to tell if one is within that margin. Signs are counted likewise. A percentage is null where the mean size is within the margin. Agreement between methods doesn't show that they're right.", "quantities": [{"quantity": "the largest rise on the whole way from the reactants to the products, any desorption included, in eV", "methods_and_checks": ["Plane-wave PAW DFT on slabs in VASP 6.6.1, with no zero-point terms. A learned potential proposed the structures, r²SCAN+rVV10 converged them, and any other method is a single point on those. This sort of step missed our check against measurements. Against 2 measured activation energies of water's and methanol's sticking on Si(001), with zero-point terms added, r²SCAN+rVV10 was off by 0.45 eV on average (123% of their mean size), and too low in each. On the same structures the error was 0.27 eV (74%) in HSE06-D3(BJ), 0.33 eV (92%) in rev-vdW-DF2, 0.15 eV (40%) in RPBE. An apparent activation energy of sticking is only a rough measure of the saddle's energy from the gas. No precursor was checked. These checks, and any counts of repeated searches, are from calculations in our DFT code, another code. On our DFT code's structures for 81 cases, VASP's barriers and energies differed from that code's by a mean 0.016 eV in r²SCAN+rVV10 (1.4% of their mean size), by 0.009 eV or less in HSE06-D3(BJ) and RPBE (under 1%), and by 0.031 eV in rev-vdW-DF2 (3%). In the 38 quickest of 64 cases that were repeated whole, r²SCAN+rVV10's values differed by a median 0.013 eV (1%). But three of those searches ended with another path or site, and had values up to fourfold, or 1.5 eV, apart. RPBE has no dispersion term, so can put a state that dispersion binds, as it does a large adsorbed molecule, far too high. The methods' agreement is therefore also counted without it."], "members": [{"member": "Al (monomer)", "note": "No saddle was found.", "r²SCAN+rVV10": 0.0}, {"member": "Ga", "note": "A path with no barrier was found. The rise from the adsorbed complex is unknown."}, {"member": "In", "note": "No saddle was found.", "r²SCAN+rVV10": 0.0}]}, {"quantity": "the reaction energy, in eV", "methods_and_checks": ["Plane-wave PAW DFT on slabs in VASP 6.6.1, with no zero-point terms. A learned potential proposed the structures, r²SCAN+rVV10 converged them, and any other method is a single point on those. This sort of step missed our check against measurements. Against 2 measured activation energies of water's and methanol's sticking on Si(001), with zero-point terms added, r²SCAN+rVV10 was off by 0.45 eV on average (123% of their mean size), and too low in each. On the same structures the error was 0.27 eV (74%) in HSE06-D3(BJ), 0.33 eV (92%) in rev-vdW-DF2, 0.15 eV (40%) in RPBE. An apparent activation energy of sticking is only a rough measure of the saddle's energy from the gas. No precursor was checked. These checks, and any counts of repeated searches, are from calculations in our DFT code, another code. On our DFT code's structures for 81 cases, VASP's barriers and energies differed from that code's by a mean 0.016 eV in r²SCAN+rVV10 (1.4% of their mean size), by 0.009 eV or less in HSE06-D3(BJ) and RPBE (under 1%), and by 0.031 eV in rev-vdW-DF2 (3%). In the 38 quickest of 64 cases that were repeated whole, r²SCAN+rVV10's values differed by a median 0.013 eV (1%). But three of those searches ended with another path or site, and had values up to fourfold, or 1.5 eV, apart. RPBE has no dispersion term, so can put a state that dispersion binds, as it does a large adsorbed molecule, far too high. The methods' agreement is therefore also counted without it."], "members": [{"member": "Al (monomer)", "r²SCAN+rVV10": -2.86, "HSE06-D3(BJ)": -2.89, "rev-vdW-DF2": -2.64, "RPBE": -1.83}, {"member": "Ga", "r²SCAN+rVV10": -2.95, "HSE06-D3(BJ)": -3.04, "rev-vdW-DF2": -2.72, "RPBE": -1.9}, {"member": "In", "r²SCAN+rVV10": -3.35, "HSE06-D3(BJ)": -3.36, "rev-vdW-DF2": -3.08, "RPBE": -2.2}], "agreement": {"margin": 0.03, "all methods but RPBE": {"on_each_member's_sign": {"agree": 3, "disagree": 0}, "on_each_pair's_order": {"agree": 3, "disagree": 0}}, "all methods": {"on_each_member's_sign": {"agree": 3, "disagree": 0}, "on_each_pair's_order": {"agree": 3, "disagree": 0}}, "HSE06-D3(BJ) against r²SCAN+rVV10": {"on_each_member's_sign": {"agree": 3, "disagree": 0}, "on_each_pair's_order": {"agree": 3, "disagree": 0}, "mean_difference": -0.0433, "mean_absolute_difference_as_percent_of_the_mean_size": 1.4, "mean_absolute_difference_in_changes_between_members_as_percent_of_their_mean_size": 16.3}, "rev-vdW-DF2 against r²SCAN+rVV10": {"on_each_member's_sign": {"agree": 3, "disagree": 0}, "on_each_pair's_order": {"agree": 3, "disagree": 0}, "mean_difference": 0.24, "mean_absolute_difference_as_percent_of_the_mean_size": 7.9, "mean_absolute_difference_in_changes_between_members_as_percent_of_their_mean_size": 10.2}, "RPBE against r²SCAN+rVV10": {"on_each_member's_sign": {"agree": 3, "disagree": 0}, "on_each_pair's_order": {"agree": 3, "disagree": 0}, "mean_difference": 1.08, "mean_absolute_difference_as_percent_of_the_mean_size": 35.3, "mean_absolute_difference_in_changes_between_members_as_percent_of_their_mean_size": 24.5}}}]}